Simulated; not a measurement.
{"formula": "Rh3In2S2", "space_group": "R-3m", "property": "orbital make-up of the electronic states", "method": {"name": "r²SCAN, with Löwdin's projections of the states", "program": "our DFT code", "known_error": "In our tests on 61 crystals, our DFT code and VASP agreed within 0.05 eV on a centre and 1 point on a share nine times in ten, but another choice of orbitals often changes a share by 10 to 60% of itself, and typically moves a centre by 0.1 eV, or by 0.3 for an early metal's d and 0.7 for a metal's p."}, "notes": ["Our DFT code projects the states on free atoms' orbitals, made orthogonal by Löwdin's method, and our own script averages over energy, so counts and shares are approximate.", "A shell's centre is the mean energy of the middle 80% of its filled states, over all its element's atoms, and its marks are the means around their 10% and 90% points. Its count includes its share of the bonds, so a formally empty shell has one too.", "Energies are from the Fermi level, and states are counted down to −12 eV, or −17 for In 5s, In 5p and S 3p. A shell may have gaps between its marks, so its centre is a mean and needn't be a level. Weight in a distant band can pull a mark far out, and the centre too.", "Densities of states are of both spins, and are converged to about 5%, except beside narrow peaks and in dips. Those at the Fermi level are averaged over about 0.1 eV, so beside a steep edge they take in its tail.", "The rest of the states lies in shells that aren't named, such as most elements' outer s, or in no orbital, as between the atoms. Most metals' empty p shells aren't projected on, so their neighbours' counts and shares take in part of that weight.", "These states are calculated without spin–orbit coupling, which would split In 5p."], "structure": {"cell": {"a": 5.632, "c": 13.608}, "sites": [["Rh", "9d", 0.5, 0, 0.5], ["In", "3a", 0, 0, 0], ["In", "3b", 0, 0, 0.5], ["S", "6c", 0, 0, 0.2851]], "relaxed_in": "r²SCAN", "starting_structure": "a calculated one from the Materials Project"}, "values": {"filled_shells": {"Rh 4d": {"electrons_per_atom": 8.2, "centre_eV": -2.54, "lower_mark_eV": -5.2, "upper_mark_eV": -0.8}, "In 5s": {"electrons_per_atom": 1.2, "centre_eV": -5.56, "lower_mark_eV": -7.3, "upper_mark_eV": -1.7}, "In 5p": {"electrons_per_atom": 1.7, "centre_eV": -3.48, "lower_mark_eV": null, "upper_mark_eV": -0.8}, "S 3p": {"electrons_per_atom": 4.3, "centre_eV": -4.27, "lower_mark_eV": -6.7, "upper_mark_eV": -1.0}}, "states_at_the_fermi_level_per_eV_per_atom": 0.46, "mean_states_per_eV_per_atom_in_ranges_from_the_fermi_level": {"−1.5 to 0 eV": 0.94, "−0.3 to 0 eV": 0.52, "0 to 0.3 eV": 0.33, "0 to 1.5 eV": 0.32}, "shares_at_the_fermi_level_percent": {"Rh 4d": 53, "In 5p": 20, "S 3p": 13, "In 5s": 9, "the rest": 5}, "states_at_the_fermi_level_per_eV_per_atom_of_its_element": {"Rh 4d": 0.56, "In 5s": 0.15, "In 5p": 0.33, "S 3p": 0.21}}, "ground_state": {"method": "r²SCAN", "program": "our DFT code", "energy_above_hull_meV_per_atom": 0, "magnetic_order": "none"}, "notes_on_the_results": {"notes": ["Part of In 5p lies far down, among the s bands, which pull its lower mark down to −9.2 eV, so that isn't given as a value.", "Within 1.5 eV of the Fermi level the density of states, per eV and atom and averaged over about 0.1 eV, is highest (2.11) at −1.15 eV. It stays above half of that from −1.33 to −0.98 eV. Within 1.5 eV of the Fermi level it is lowest (0.093) at +0.55 eV."]}, "run_times": {"this_property": ["Our DFT code, r²SCAN single point with density of states (7 atoms, 8×8×8 k-mesh, 14×14×14 k-mesh for the density of states): 11 s on 16 vCPUs (AMD EPYC)."]}}